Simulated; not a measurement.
{"fragment": "B2", "formula": "B2", "face": "RuAl(100)", "about": "Part of a survey of atoms and small clusters of C, B, Si and P, some with N or O, which a precursor or co-reactant might leave in the thermal atomic layer deposition of RuAl on itself. The slab was cut from the crystal at rev-vdW-DF2's lattice (a = 2.993 Å), and is 8.8 Å thick, with its lowest 57% of atoms held and Al outermost. In rev-vdW-DF2 it had the lowest surface energy of 8 endings of 5 low-index faces that aren't polar, each in its smallest cell, at chemical potentials midway between those of the film's equilibria with its two neighbouring solids. In rev-vdW-DF2's tests of this slab with Cl, CO and an adatom, a finer k-mesh than the energies' moved an energy of adsorption by up to 0.02 eV (0.9%), a wider cell (where the site was the same) by 0.02 eV (0.9%), and more held layers by 0.02 eV (1.2%), where the percentages are of those energies' mean size.", "method": "Plane-wave PAW DFT. rev-vdW-DF2 made the structures and vibrations, from starts that learned potentials proposed, and r²SCAN+rVV10, optB88-vdW and RPBE are single points on those structures. optB88-vdW is close kin to rev-vdW-DF2, so their agreement shows little, and RPBE has no dispersion, so it binds large fragments too weakly. A star marks what is adsorbed. Each fragment is alone in its cell on a clean face, where a film that grows is crowded and rough. Energies are electronic, with no zero-point energy unless they say so. The slab is Al48Ru36, with its lowest 48 atoms held, in a cell of 1.07 nm² by 22.5 Å, with a dipole correction. Its k-mesh is 2×2 shifted for structures and 3×3 for energies, which are extrapolated from a Gaussian smearing of 0.2 eV. Each energy had a search for lower electronic states. rev-vdW-DF2's also tested for a magnet, and the other methods have spin only where it found one. Free molecules and solids were relaxed in rev-vdW-DF2 too, in cells and meshes of their own, and each method has one cutoff for them and the slab. Atoms count as bonded within 1.22 times the sum of their covalent radii plus 0.1 Å, and hollows of different stacking aren't told apart. Wavenumbers are with the slab held still, so by the reduced mass the stretch of a bond to one of its atoms is too low, by up to about half where that atom is much the lighter.", "search": "The learned potential PET-MAD relaxed 40 starts, which were made by docking it at random sites. It then tried 16 changes to the lowest. Another learned potential relaxed 48 more starts. DFT relaxed 2 of the proposed structures.", "known_errors": ["Against 9 binding energies of H, O and small molecules on Ru, Rh and Ir, derived from measurements, the mean absolute error was 0.33 eV (29% of the mean size) in rev-vdW-DF2, 0.49 (43%) in r²SCAN+rVV10, 0.33 (29%) in optB88-vdW and 0.29 (25%) in RPBE. In rev-vdW-DF2, all of them were too strong. RPBE's error is mostly that of NH₃ and two alkanes, which it binds too weakly or not at all. In rev-vdW-DF2, 7 differences between them of over 0.2 eV (0.61 on average) were 25% off, and 100% had the right sign. So rev-vdW-DF2 missed our pass mark (0.2 eV and 25%, with differences under 50% off and 85% right in sign). Trends between faces are barely tested. No measured case had a halogen, a precursor or a large ligand, or was on Mo or a compound.", "No measured case had B, Si, P, a bare cluster or a C–C scission, and the error in an energy of formation grows with each atom.", "A random 75 early fragments were searched again, about three times as hard and from another seed. In rev-vdW-DF2 that found a state over 0.1 eV lower (3% of a mean formation energy) in 6 of them, by at most 0.8 eV. The larger ones among them had had about 50 to 65 starts on PET-MAD, where later ones have 112."], "formation_energy_eV": {"reaction": "2 BH3(g) → B2* + 3 H2(g)", "rev-vdW-DF2": 0.01, "r²SCAN+rVV10": 0.14, "optB88-vdW": 0.23, "RPBE": 0.35, "range": "0.34 eV, 186% of their mean size (0.22 eV without RPBE)", "signs": "too near zero to tell"}, "formation_energy_per_atom_eV": {"rev-vdW-DF2": 0.0, "r²SCAN+rVV10": 0.07, "optB88-vdW": 0.12, "RPBE": 0.17}, "in_rev-vdW-DF2": {"bonded": "B to 2 Al and 1 Ru; B to 4 Al and 1 Ru", "bonds_to_the_slab_Å": {"B1–Al(s)": [1.99, 1.99], "B1–Ru(s)": [2.14], "B2–Al(s)": [2.32, 2.32, 2.35, 2.35], "B2–Ru(s)": [2.37]}, "own_bonds_Å": {"B1–B2": 1.6}, "bader_charge_e": -2.4, "bader_charges_e": {"B1": -1.29, "B2": -1.11}, "work_function_eV": {"clean": 3.36, "with_it": 3.91}, "d_band_centre_of_the_bonded_atoms_when_clean_eV": -1.24, "largest_move_of_a_slab_atom_Å": 0.4, "wavenumbers_cm-1": "268 291 365 404 764 966", "poses_and_their_eV_above_it_on_the_structures_mesh": [["B to 2 Al and 1 Ru; B to 4 Al and 1 Ru", 0.0], ["B to 3 Al (×2)", 0.22]], "structure_Å": "B1 0.00 0.00 0.82; B2 0.88 1.32 1.02; Ru(s) -0.63 -0.95 -0.99; Al(s) -1.31 1.35 0.16; Al(s) 1.75 -0.68 0.16; Ru(s) 0.94 1.41 -1.35; Al(s) 0.61 3.43 0.10; Al(s) 2.93 1.88 0.10"}, "run_times": ["a search for a fragment's poses with the learned potential PET-MAD (86 atoms): 140 s on 16 vCPUs (Intel Xeon).", "relaxations with a learned potential, and not DFT (86 atoms): 8 s on one shared H100.", "rev-vdW-DF2 relaxation of a slab, 3 runs (84 to 86 atoms): 28 to 72 s each on 16 vCPUs (AMD EPYC, Intel Xeon).", "rev-vdW-DF2 single point on a slab, with a search for lower electronic states, 3 runs (84 to 86 atoms): 15 to 347 s each on 16 vCPUs (AMD EPYC).", "r²SCAN+rVV10 single point on a slab, with a search for lower electronic states, 2 runs (84 to 86 atoms): 132 to 735 s each on 16 vCPUs (AMD EPYC, Intel Xeon).", "optB88-vdW single point on a slab, with a search for lower electronic states, 2 runs (84 to 86 atoms): 25 to 71 s each on 16 vCPUs (AMD EPYC, Intel Xeon).", "RPBE single point on a slab, with a search for lower electronic states, 2 runs (84 to 86 atoms): 26 to 39 s each on 16 vCPUs (AMD EPYC).", "rev-vdW-DF2 force constants of an adsorbate by finite differences in the DFT code (86 atoms): 140 s on 16 vCPUs (AMD EPYC)."]}